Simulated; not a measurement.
{"material": "V₂C on AlGaAs₂(001)", "family": "metallic compounds on III–V and II–VI semiconductors", "design": {"semiconductor": "AlGaAs2", "face": "(001)", "contact": "V2C"}, "name": "V₂C on AlGaAs₂(001)", "semiconductor": "AlGaAs2", "semiconductor_face": "(001)", "contact": "V2C", "contact_structure": "relaxed from COD 1533881", "contact_space_group": "Pbcn", "spin": "none, so any magnetic order is left out", "terminating_element": null, "segregated_element": null, "method": "Periodic cells of alternating semiconductor and contact, each with two interfaces and its own orientation of the contact, which takes the strain. The learned potential PET-MAD chose each cell's endings and arrangement. Our DFT code then relaxed all but the semiconductor's middle in r²SCAN (PAW, 480 eV). A barrier joins r²SCAN's Fermi level to the bulk's HSE06 band edges through the electrostatic potential in that middle, with spin–orbit coupling in the valence edge. It and the interface energy are means of the cell's two interfaces. The interface energy is against the bulk semiconductor and the strained contact, whose strain energy is the learned potential's, at the chemical potentials given, and against the pure element for any added atoms. A relaxation has settled once its forces are under 0.12 eV/Å and the next step promises under 0.03 eV, or once they are under 0.35 eV/Å and two steps have gained under 0.03 eV.", "check_against_measurements": {"summary": "This method failed its comparison with measurements on such contacts. Against 47 published barriers of cleanly laid contacts on III–V crystals, nearly all pure metals and two on an antimony-covered face, it was 0.30 eV off (root mean square), and 0.19 eV too low on average. The difference between two contacts on one crystal was 0.22 eV off, which is worse than the 0.17 eV of predicting none, though the difference between two semiconductors under one metal did beat that. These compounds, the ordered alloys and interface energies are unchecked. So these values are this method's, and aren't known to be a real contact's.", "properties": {}}, "notes": ["arsenic's chemical potential is against its layers as r²SCAN relaxed them, which lie much further apart than in grey arsenic", "every interface is clean and at 0 K; the search lets the outer 3 to 4 Å of each crystal mix, which for a reactive metal can take up most or all of the contact, as that may be only 11 Å thick", "the search is short and can miss the lowest arrangement, and the barriers have no image lowering or band bending", "the k-mesh is shifted to leave out the zone's centre, so states at a band's very edge aren't sampled; a negative barrier means that the Fermi level lies in the band, and its size is rough", "VASP supplied the band edges' small steps from the k-mesh to the true extrema, and the spin–orbit shift", "AlGaAs₂ is an ordered crystal, which stands for the alloy with equal parts", "a parent compound's calculated gap is 0.2 to 0.4 eV too narrow, so this crystal's is probably narrower than the real alloy's"], "caution": "Some of these results are doubtful; see the notes after them.", "electron_barrier_eV": 0.81, "hole_barrier_eV": 0.93, "hse06_band_gap_eV": 1.74, "interface_energy_J_per_m2": 1.64, "values_are": "means over the cells", "cells_without_a_result": 0, "barrier_standard_error_eV": 0.1, "barrier_standard_error_is": "from the 0.14 eV by which such a contact's cells usually scatter", "chemical_potentials_against_the_elements_eV": {"Al": -0.71, "Ga": -0.71, "As": -0.36, "V": -0.45, "C": -0.9}, "cells": [{"contact_face": "(101)", "contact_strains_percent": [2.2, -4.8], "area_angstrom2": 112.8, "formula": "C50Al28As64Ga29V108", "electron_barrier_eV": 0.84, "hole_barrier_eV": 0.9, "interface_energy_J_per_m2": 1.65, "k_mesh": [4, 2, 1], "largest_force_eV_per_angstrom": 0.024, "relaxation_settled": true, "thickest_mixed_layer_angstrom": 0.7, "contact_atoms": 158, "contact_atoms_over_3.6_angstrom_from_the_semiconductors": 99, "structure_from_the_learned_potential": {"lattice_angstrom": [[4.015, 8.029, 0.0], [-12.044, 4.015, 0.0], [-5.17, 2.365, 39.643]], "species": ["V", "V", "V", "V", "V", "V", "C", "C", "C", "C", "C", "C", "V", "V", "V", "V", "V", "V", "V", "V", "V", "V", "V", "C", "V", "C", "C", "C", "V", "V", "V", "V", "V", "V", "As", "As", "As", "As", "Ga", "As", "As", "As", "As", "Al", "Al", "Al", "Al", "Al", "Al", "Al", "As", "As", "As", "As", "As", "As", "As", "Ga", "Ga", "Ga", "Ga", "Ga", "Ga", "Ga", "As", "As", "As", "As", "As", "As", "As", "Al", "Al", "Al", "Al", "Al", "Al", "Al", "As", "As", "As", "As", "As", "As", "As", "Ga", "Ga", "Ga", "Ga", "Ga", "Ga", "Ga", "As", "As", "As", "As", "As", "As", "As", "Al", "Al", "Al", "Al", "Al", "Al", "Al", "As", "As", "As", "As", "As", "As", "As", "Ga", "Ga", "Ga", "Ga", "Ga", "Ga", "Ga", "As", "As", "As", "As", "As", "As", "As", "Al", "Al", "Al", "Al", "Al", "Al", "Al", "As", "As", "As", "As", "As", "As", "As", "Ga", "Ga", "Ga", "Ga", "Ga", "Ga", "Ga", "V", "As", "As", "As", "As", "As", "As", "As", "V", "V", "V", "V", "V", "C", "C", "C", "V", "V", "C", "V", "V", "V", "V", "V", "V", "V", "V", "V", "V", "C", "C", "C", "C", "C", "C", "V", "V", "V", "V", "V", "V", "V", "V", "V", "V", "V", "V", "C", "C", "C", "C", "C", "C", "V", "V", "V", "V", "V", "V", "V", "V", "V", "V", "V", "V", "C", "C", "C", "C", "C", "C", "V", "V", "V", "V", "V", "V", "V", "V", "V", "V", "V", "V", "C", "C", "C", "C", "C", "C", "V", "V", "V", "V", "V", "V", "V", "V", "V", "V", "V", "V", "C", "C", "C", "C", "C", "C", "V", "V", "V", "V", "V", "V", "V", "V", "V", "V", "V", "V", "C", "C", "C", "C", "C", "C", "V", "V", "V", "V", "V", "V"], "cartesian_positions_angstrom": [[-2.157, 4.995, -15.193], [-4.854, 4.376, -15.182], [-6.133, 11.023, -15.159], [0.55, 5.664, -15.169], [-8.749, 10.285, -15.167], [-7.45, 3.572, -15.151], [-3.218, 3.325, -14.915], [2.214, 4.579, -14.926], [0.142, 7.642, -14.906], [-4.52, 9.908, -14.881], [-10.432, 4.952, -14.843], [-5.237, 6.334, -14.846], [-8.189, 7.507, -14.768], [-4.295, 1.605, -14.732], [1.116, 2.868, -14.676], [-2.911, 8.8, -14.655], [-5.707, 8.271, -14.607], [-1.641, 2.182, -14.569], [1.635, 7.746, -13.596], [-3.76, 6.583, -13.515], [-8.972, 5.16, -13.418], [-11.724, 4.499, -13.394], [-1.12, 7.182, -13.385], [-2.17, 5.516, -13.232], [-6.232, 5.536, -13.225], [-0.264, 2.395, -13.196], [3.28, 6.793, -13.16], [-7.428, 3.955, -13.143], [2.326, 5.001, -13.02], [-3.396, 3.956, -12.976], [-4.486, 10.342, -12.956], [-0.563, 4.361, -12.949], [-5.893, 2.704, -12.852], [-7.156, 9.782, -12.827], [-3.522, 1.511, -12.349], [-7.888, 7.349, -12.33], [1.3, 2.815, -12.055], [-2.834, 8.538, -12.023], [-5.417, 7.964, -11.895], [0.572, 6.276, -11.808], [-10.143, 3.768, -11.544], [-5.145, 4.343, -11.209], [-1.858, 3.729, -10.963], [-5.984, 2.136, -10.096], [-5.978, 9.729, -10.062], [-5.901, 6.326, -9.994], [-10.158, 5.643, -9.891], [-2.059, 1.52, -9.834], [1.906, 6.885, -9.795], [-1.944, 5.649, -9.524], [-8.048, 10.013, -8.688], [-8.02, 6.028, -8.693], [-3.981, 10.07, -8.64], [-4.091, 1.979, -8.513], [-0.025, 1.927, -8.439], [-4.024, 6.13, -8.42], [0.084, 6.067, -8.327], [-8.068, 8.029, -7.212], [-8.015, 4.046, -7.18], [-7.969, 11.954, -7.089], [-4.048, 4.012, -7.103], [-4.003, 8.141, -7.063], [0.049, 3.958, -7.034], [-0.049, 8.091, -6.981], [-9.985, 4.0, -5.684], [2.059, 4.004, -5.666], [-6.046, 4.018, -5.688], [-6.062, 8.047, -5.72], [2.034, 8.023, -5.667], [-2.017, 4.007, -5.685], [-2.045, 8.05, -5.61], [-6.022, 10.037, -4.256], [-10.037, 6.022, -4.256], [-6.022, 2.007, -4.256], [-6.022, 6.022, -4.256], [2.007, 6.022, -4.256], [-2.007, 2.007, -4.256], [-2.007, 6.022, -4.256], [-4.015, 10.037, -2.844], [-8.029, 6.022, -2.844], [-4.015, 2.007, -2.844], [-4.015, 6.022, -2.844], [-8.029, 10.037, -2.844], [0.0, 2.007, -2.844], [0.0, 6.022, -2.844], [-8.029, 4.015, -1.422], [-8.029, 8.029, -1.422], [-4.015, 4.015, -1.422], [-4.015, 8.029, -1.422], [0.0, 0.0, -1.422], [0.0, 4.015, -1.422], [0.0, 8.029, -1.422], [-10.037, 4.015, 0.0], [2.007, 4.015, 0.0], [-6.022, 4.015, 0.0], [-6.022, 8.029, 0.0], [2.007, 8.029, 0.0], [-2.007, 4.015, 0.0], [-2.007, 8.029, 0.0], [-6.022, 10.037, 1.411], [-10.037, 6.022, 1.411], [-6.022, 2.007, 1.411], [-6.022, 6.022, 1.411], [2.007, 6.022, 1.411], [-2.007, 2.007, 1.411], [-2.007, 6.022, 1.411], [-4.015, 10.037, 2.822], [-8.029, 6.022, 2.822], [-4.015, 2.007, 2.822], [-4.015, 6.022, 2.822], [-8.029, 10.037, 2.822], [0.0, 2.007, 2.822], [0.0, 6.022, 2.822], [-8.029, 4.015, 4.245], [-8.029, 8.029, 4.245], [-4.015, 4.015, 4.245], [-4.015, 8.029, 4.245], [0.0, 0.0, 4.245], [0.0, 4.015, 4.245], [0.0, 8.029, 4.245], [-10.054, 4.044, 5.727], [2.013, 4.021, 5.738], [-6.025, 4.065, 5.636], [-6.041, 8.087, 5.663], [2.033, 7.997, 5.708], [-1.995, 3.937, 5.638], [-2.009, 7.961, 5.632], [-2.017, 10.028, 6.917], [-1.998, 5.916, 7.019], [-6.002, 6.091, 7.044], [-1.987, 1.978, 7.107], [-6.131, 10.058, 7.134], [2.098, 6.028, 7.187], [-10.07, 6.037, 7.191], [-4.027, 9.971, 8.321], [-4.063, 2.037, 8.372], [-0.008, 6.096, 8.447], [-3.987, 5.928, 8.452], [-7.975, 6.012, 8.536], [-0.065, 2.093, 8.668], [-8.001, 10.058, 8.775], [-3.228, 8.015, 9.519], [-7.291, 3.886, 9.528], [-0.769, 8.12, 9.596], [-4.859, 3.942, 9.673], [0.01, 4.216, 9.953], [-7.676, 7.842, 10.123], [-0.061, 0.392, 10.486], [-8.012, 10.028, 11.389], [-9.883, 5.731, 11.448], [-4.322, 7.201, 11.596], [1.686, 5.266, 11.694], [-1.649, 4.51, 11.795], [0.268, 8.463, 11.82], [-7.704, 3.091, 11.888], [-4.691, 3.321, 12.136], [-6.232, 8.322, 12.535], [0.382, 3.053, 12.581], [-2.976, 8.952, 12.617], [-8.775, 7.621, 12.625], [-2.311, 2.283, 12.663], [-6.561, 10.261, 12.64], [-0.63, 1.277, 12.731], [-7.136, 6.57, 12.793], [2.372, 7.528, 12.869], [-11.027, 4.162, 12.988], [-1.345, 7.941, 13.049], [-5.508, 5.579, 13.066], [-0.142, 6.374, 13.106], [-8.247, 5.009, 13.147], [-2.714, 6.265, 13.201], [-5.123, 10.484, 13.985], [-6.422, 3.104, 14.184], [-7.838, 9.754, 14.239], [1.527, 4.978, 14.295], [-1.179, 4.301, 14.345], [-3.864, 3.8, 14.337], [1.206, 6.935, 14.476], [-9.574, 4.36, 14.446], [-4.138, 5.749, 14.504], [-3.476, 9.393, 14.473], [-8.877, 8.015, 14.552], [-2.345, 2.58, 14.6], [0.554, 8.823, 14.6], [-4.638, 7.704, 14.7], [-10.057, 6.314, 14.726], [-0.696, 1.524, 14.794], [-7.276, 6.966, 14.811], [-1.969, 8.22, 14.937], [-8.152, 4.61, 15.918], [-2.793, 5.916, 15.996], [2.547, 7.252, 15.928], [-5.458, 5.269, 15.948], [-0.079, 6.479, 15.99], [-10.801, 3.881, 15.912], [-6.528, 3.537, 16.164], [-1.204, 4.792, 16.266], [-7.868, 10.196, 16.191], [-0.524, 8.449, 16.247], [0.742, 1.79, 16.199], [-5.883, 7.211, 16.215], [-4.933, 2.399, 16.478], [0.442, 3.745, 16.507], [-6.209, 9.16, 16.458], [-3.592, 9.88, 16.408], [-2.253, 3.09, 16.517], [-8.905, 8.473, 16.49], [-1.865, 8.016, 17.687], [-0.544, 1.327, 17.663], [-7.218, 6.718, 17.653], [-4.543, 7.417, 17.646], [0.794, 8.704, 17.672], [-9.917, 6.028, 17.632], [-4.858, 9.371, 17.903], [-3.571, 2.636, 17.925], [1.818, 3.971, 17.921], [-2.933, 6.316, 17.959], [2.435, 7.641, 17.919], [-8.266, 5.0, 17.905], [-4.011, 4.592, 18.174], [1.361, 5.918, 18.158], [-9.34, 3.273, 18.16], [-1.325, 5.224, 18.207], [-7.988, 10.595, 18.151], [-6.659, 3.918, 18.15], [-3.501, 9.597, 19.368], [-2.177, 2.876, 19.372], [-8.856, 8.242, 19.371], [-4.848, 2.199, 19.383], [0.522, 3.52, 19.376], [-6.162, 8.899, 19.362], [-1.896, 8.498, 19.632], [-0.559, 1.795, 19.614], [-7.24, 7.17, 19.612], [0.073, 5.471, 19.622], [-6.625, 10.837, 19.616], [-5.303, 4.142, 19.629], [-0.252, 7.437, 19.882], [-10.954, 4.765, 19.881], [-5.606, 6.105, 19.887], [-2.941, 6.789, 19.901], [2.422, 8.106, 19.882], [-8.286, 5.455, 19.874], [-1.261, 4.994, 21.043], [-7.944, 10.36, 21.062], [-6.599, 3.682, 21.091], [-3.944, 4.35, 21.068], [1.418, 5.688, 21.059], [-5.27, 11.053, 21.056], [-4.26, 6.311, 21.33], [1.11, 7.654, 21.318], [-9.596, 4.985, 21.321], [-2.302, 3.284, 21.338], [-8.986, 8.648, 21.346], [-3.632, 9.998, 21.349], [-3.371, 1.568, 21.574], [-10.065, 6.928, 21.572], [-4.703, 8.264, 21.575], [-0.688, 2.199, 21.581], [-7.37, 7.571, 21.581], [-2.021, 8.916, 21.596], [-2.876, 6.557, 22.761], [2.462, 7.873, 22.794], [-8.222, 5.24, 22.772], [-0.192, 7.208, 22.755], [-10.908, 4.519, 22.765], [-5.534, 5.855, 22.803], [-1.266, 5.464, 22.957], [-7.968, 10.813, 23.013], [-6.622, 4.142, 23.069], [0.684, 2.452, 23.023], [-5.986, 7.804, 23.035], [-0.621, 9.162, 23.035], [0.361, 4.41, 23.294], [-6.329, 9.758, 23.286], [-4.976, 3.086, 23.356], [-2.298, 3.743, 23.291], [-9.046, 9.117, 23.316], [-3.661, 10.468, 23.31]]}, "structure_relaxed_in_r2scan": {"lattice_angstrom": [[4.015, 8.029, 0.0], [-12.044, 4.015, 0.0], [-5.184, 2.442, 39.582]], "species": ["V", "V", "V", "V", "V", "V", "C", "C", "C", "C", "C", "C", "V", "V", "V", "V", "V", "V", "V", "V", "V", "V", "V", "C", "V", "C", "C", "C", "V", "V", "V", "V", "V", "V", "As", "As", "As", "As", "Ga", "As", "As", "As", "As", "Al", "Al", "Al", "Al", "Al", "Al", "Al", "As", "As", "As", "As", "As", "As", "As", "Ga", "Ga", "Ga", "Ga", "Ga", "Ga", "Ga", "As", "As", "As", "As", "As", "As", "As", "Al", "Al", "Al", "Al", "Al", "Al", "Al", "As", "As", "As", "As", "As", "As", "As", "Ga", "Ga", "Ga", "Ga", "Ga", "Ga", "Ga", "As", "As", "As", "As", "As", "As", "As", "Al", "Al", "Al", "Al", "Al", "Al", "Al", "As", "As", "As", "As", "As", "As", "As", "Ga", "Ga", "Ga", "Ga", "Ga", "Ga", "Ga", "As", "As", "As", "As", "As", "As", "As", "Al", "Al", "Al", "Al", "Al", "Al", "Al", "As", "As", "As", "As", "As", "As", "As", "Ga", "Ga", "Ga", "Ga", "Ga", "Ga", "Ga", "V", "As", "As", "As", "As", "As", "As", "As", "V", "V", "V", "V", "V", "C", "C", "C", "V", "V", "C", "V", "V", "V", "V", "V", "V", "V", "V", "V", "V", "C", "C", "C", "C", "C", "C", "V", "V", "V", "V", "V", "V", "V", "V", "V", "V", "V", "V", "C", "C", "C", "C", "C", "C", "V", "V", "V", "V", "V", "V", "V", "V", "V", "V", "V", "V", "C", "C", "C", "C", "C", "C", "V", "V", "V", "V", "V", "V", "V", "V", "V", "V", "V", "V", "C", "C", "C", "C", "C", "C", "V", "V", "V", "V", "V", "V", "V", "V", "V", "V", "V", "V", "C", "C", "C", "C", "C", "C", "V", "V", "V", "V", "V", "V", "V", "V", "V", "V", "V", "V", "C", "C", "C", "C", "C", "C", "V", "V", "V", "V", "V", "V"], "cartesian_positions_angstrom": [[-2.18, 5.039, -15.128], [-4.858, 4.375, -15.13], [-6.142, 11.016, -15.102], [0.549, 5.675, -15.109], [-8.756, 10.285, -15.094], [-7.446, 3.577, -15.097], [-3.211, 3.339, -14.858], [2.205, 4.587, -14.875], [0.097, 7.65, -14.865], [-4.518, 9.919, -14.83], [-10.491, 4.939, -14.786], [-5.306, 6.319, -14.777], [-8.23, 7.494, -14.703], [-4.33, 1.618, -14.732], [1.106, 2.868, -14.61], [-2.925, 8.783, -14.621], [-5.696, 8.283, -14.589], [-1.653, 2.191, -14.536], [1.634, 7.779, -13.593], [-3.812, 6.62, -13.481], [-8.991, 5.187, -13.404], [-11.77, 4.514, -13.33], [-1.133, 7.181, -13.342], [-2.236, 5.542, -13.174], [-6.243, 5.556, -13.094], [-0.299, 2.401, -13.122], [3.249, 6.808, -13.056], [-7.439, 3.983, -13.082], [2.316, 5.02, -12.954], [-3.466, 3.998, -12.93], [-4.508, 10.365, -12.911], [-0.556, 4.394, -12.94], [-5.905, 2.738, -12.896], [-7.199, 9.742, -12.873], [-3.574, 1.54, -12.349], [-7.921, 7.345, -12.268], [1.277, 2.839, -12.006], [-2.836, 8.578, -11.995], [-5.408, 7.995, -11.836], [0.55, 6.297, -11.784], [-10.168, 3.754, -11.507], [-5.186, 4.316, -11.139], [-1.878, 3.694, -10.95], [-5.987, 2.148, -10.099], [-5.983, 9.732, -10.024], [-5.943, 6.324, -9.99], [-10.165, 5.649, -9.884], [-2.02, 1.49, -9.82], [1.946, 6.879, -9.812], [-1.951, 5.657, -9.592], [-8.049, 9.993, -8.653], [-8.039, 6.036, -8.665], [-3.979, 10.069, -8.618], [-4.079, 1.947, -8.52], [-0.013, 1.931, -8.405], [-4.024, 6.126, -8.443], [0.079, 6.057, -8.361], [-8.078, 8.023, -7.174], [-8.009, 4.038, -7.166], [-7.966, 11.946, -7.07], [-4.036, 3.998, -7.127], [-3.995, 8.13, -7.063], [0.041, 3.974, -7.036], [-0.057, 8.061, -6.99], [-9.981, 4.002, -5.671], [2.042, 4.008, -5.652], [-6.031, 4.02, -5.692], [-6.057, 8.043, -5.712], [2.027, 8.02, -5.667], [-2.022, 4.008, -5.685], [-2.043, 8.044, -5.607], [-6.022, 10.037, -4.256], [-10.037, 6.022, -4.256], [-6.022, 2.007, -4.256], [-6.022, 6.022, -4.256], [2.007, 6.022, -4.256], [-2.007, 2.007, -4.256], [-2.007, 6.022, -4.256], [-4.015, 10.037, -2.844], [-8.029, 6.022, -2.844], [-4.015, 2.007, -2.844], [-4.015, 6.022, -2.844], [-8.029, 10.037, -2.844], [0.0, 2.007, -2.844], [0.0, 6.022, -2.844], [-8.029, 4.015, -1.422], [-8.029, 8.029, -1.422], [-4.015, 4.015, -1.422], [-4.015, 8.029, -1.422], [0.0, 0.0, -1.422], [0.0, 4.015, -1.422], [0.0, 8.029, -1.422], [-10.037, 4.015, 0.0], [2.007, 4.015, 0.0], [-6.022, 4.015, 0.0], [-6.022, 8.029, 0.0], [2.007, 8.029, 0.0], [-2.007, 4.015, 0.0], [-2.007, 8.029, 0.0], [-6.022, 10.037, 1.411], [-10.037, 6.022, 1.411], [-6.022, 2.007, 1.411], [-6.022, 6.022, 1.411], [2.007, 6.022, 1.411], [-2.007, 2.007, 1.411], [-2.007, 6.022, 1.411], [-4.015, 10.037, 2.822], [-8.029, 6.022, 2.822], [-4.015, 2.007, 2.822], [-4.015, 6.022, 2.822], [-8.029, 10.037, 2.822], [0.0, 2.007, 2.822], [0.0, 6.022, 2.822], [-8.029, 4.015, 4.245], [-8.029, 8.029, 4.245], [-4.015, 4.015, 4.245], [-4.015, 8.029, 4.245], [0.0, 0.0, 4.245], [0.0, 4.015, 4.245], [0.0, 8.029, 4.245], [-10.055, 4.033, 5.723], [2.009, 4.005, 5.736], [-6.027, 4.06, 5.623], [-6.036, 8.093, 5.652], [2.038, 7.995, 5.698], [-1.984, 3.908, 5.617], [-2.007, 7.978, 5.619], [-2.024, 10.035, 6.932], [-1.96, 5.908, 6.95], [-5.996, 6.087, 7.023], [-1.96, 1.968, 7.124], [-6.113, 10.05, 7.154], [2.119, 6.018, 7.18], [-10.061, 6.016, 7.21], [-4.017, 9.999, 8.355], [-4.049, 2.009, 8.359], [0.0, 6.112, 8.393], [-3.939, 5.924, 8.343], [-7.954, 6.015, 8.536], [-0.046, 2.059, 8.73], [-8.0, 10.058, 8.756], [-3.23, 7.999, 9.504], [-7.256, 3.913, 9.605], [-0.775, 8.093, 9.628], [-4.805, 3.96, 9.604], [0.003, 4.256, 9.914], [-7.766, 7.861, 10.107], [-0.272, 0.424, 10.634], [-8.025, 10.033, 11.435], [-9.899, 5.754, 11.478], [-4.576, 7.092, 11.341], [1.613, 5.286, 11.683], [-1.594, 4.498, 11.768], [0.362, 8.498, 11.758], [-7.569, 3.022, 11.934], [-4.488, 3.581, 12.116], [-6.19, 8.323, 12.594], [0.404, 3.029, 12.74], [-3.342, 8.764, 12.64], [-8.76, 7.686, 12.621], [-2.315, 2.268, 12.653], [-6.554, 10.259, 12.642], [-0.618, 1.275, 12.754], [-7.175, 6.599, 12.845], [2.342, 7.536, 12.846], [-11.027, 4.151, 13.048], [-1.724, 7.776, 12.956], [-5.586, 5.563, 13.115], [-0.312, 6.482, 13.116], [-8.236, 4.99, 13.143], [-2.976, 6.12, 13.045], [-5.146, 10.479, 14.038], [-6.421, 3.104, 14.238], [-7.837, 9.775, 14.267], [1.5, 5.063, 14.26], [-1.18, 4.353, 14.321], [-3.903, 3.783, 14.429], [1.144, 7.01, 14.447], [-9.571, 4.382, 14.452], [-4.202, 5.745, 14.553], [-3.482, 9.396, 14.512], [-8.913, 8.05, 14.548], [-2.308, 2.646, 14.564], [0.618, 8.923, 14.69], [-4.638, 7.7, 14.78], [-10.052, 6.34, 14.728], [-0.691, 1.55, 14.8], [-7.313, 6.981, 14.852], [-1.956, 8.196, 14.868], [-8.168, 4.646, 15.923], [-2.81, 5.959, 15.98], [2.52, 7.298, 15.916], [-5.487, 5.279, 16.01], [-0.102, 6.526, 15.98], [-10.796, 3.892, 15.922], [-6.571, 3.542, 16.182], [-1.227, 4.828, 16.255], [-7.905, 10.232, 16.191], [-0.544, 8.495, 16.246], [0.749, 1.818, 16.194], [-5.901, 7.227, 16.248], [-4.959, 2.426, 16.495], [0.422, 3.78, 16.486], [-6.245, 9.18, 16.467], [-3.622, 9.879, 16.435], [-2.277, 3.109, 16.503], [-8.947, 8.51, 16.485], [-1.876, 8.064, 17.681], [-0.549, 1.386, 17.659], [-7.243, 6.764, 17.666], [-4.557, 7.455, 17.682], [0.79, 8.758, 17.678], [-9.931, 6.076, 17.638], [-4.907, 9.406, 17.923], [-3.603, 2.677, 17.933], [1.774, 4.018, 17.917], [-2.933, 6.355, 17.951], [2.435, 7.689, 17.906], [-8.279, 5.036, 17.909], [-4.031, 4.638, 18.164], [1.337, 5.975, 18.149], [-9.374, 3.324, 18.149], [-1.341, 5.248, 18.204], [-8.005, 10.615, 18.152], [-6.681, 3.935, 18.172], [-3.533, 9.66, 19.369], [-2.21, 2.946, 19.369], [-8.894, 8.308, 19.366], [-4.867, 2.236, 19.402], [0.498, 3.564, 19.382], [-6.195, 8.935, 19.388], [-1.939, 8.549, 19.629], [-0.606, 1.848, 19.609], [-7.291, 7.218, 19.626], [0.063, 5.522, 19.617], [-6.641, 10.886, 19.619], [-5.309, 4.19, 19.634], [-0.29, 7.48, 19.875], [-11.001, 4.808, 19.87], [-5.655, 6.144, 19.886], [-2.984, 6.836, 19.897], [2.377, 8.149, 19.87], [-8.335, 5.501, 19.872], [-1.271, 5.06, 21.041], [-7.966, 10.426, 21.061], [-6.612, 3.749, 21.097], [-3.963, 4.421, 21.088], [1.4, 5.763, 21.06], [-5.29, 11.125, 21.061], [-4.313, 6.375, 21.332], [1.058, 7.723, 21.312], [-9.65, 5.054, 21.316], [-2.315, 3.355, 21.337], [-9.007, 8.715, 21.343], [-3.646, 10.064, 21.346], [-3.405, 1.647, 21.569], [-10.109, 7.005, 21.552], [-4.737, 8.342, 21.557], [-0.716, 2.25, 21.577], [-7.405, 7.619, 21.603], [-2.044, 8.963, 21.598], [-2.912, 6.641, 22.756], [2.42, 7.972, 22.775], [-8.27, 5.326, 22.758], [-0.222, 7.271, 22.764], [-10.952, 4.584, 22.756], [-5.566, 5.932, 22.828], [-1.315, 5.536, 22.958], [-8.025, 10.885, 23.0], [-6.666, 4.221, 23.063], [0.663, 2.524, 23.012], [-6.002, 7.884, 23.036], [-0.646, 9.228, 23.032], [0.311, 4.462, 23.292], [-6.368, 9.83, 23.248], [-5.018, 3.142, 23.335], [-2.357, 3.812, 23.296], [-9.099, 9.178, 23.313], [-3.703, 10.538, 23.302]]}}, {"contact_face": "(001)", "contact_strains_percent": [-1.0, -5.6], "area_angstrom2": 96.7, "formula": "C32Al24As57Ga24V80", "electron_barrier_eV": 0.78, "hole_barrier_eV": 0.96, "interface_energy_J_per_m2": 1.63, "rough_electron_barriers_at_the_semiconductors_upper_and_lower_faces_from_the_field_in_its_middle_eV": [0.86, 0.71], "k_mesh": [6, 2, 1], "largest_force_eV_per_angstrom": 0.079, "relaxation_settled": true, "thickest_mixed_layer_angstrom": 0.0, "contact_atoms": 112, "contact_atoms_over_3.6_angstrom_from_the_semiconductors": 68, "structure_from_the_learned_potential": {"lattice_angstrom": [[4.015, 4.015, 0.0], [-12.044, 12.044, 0.0], [6.573, -4.347, 37.046]], "species": ["V", "V", "V", "V", "V", "V", "V", "V", "C", "C", "C", "C", "C", "C", "C", "C", "V", "V", "V", "V", "V", "V", "V", "V", "V", "V", "V", "V", "V", "V", "V", "V", "As", "As", "As", "As", "As", "As", "As", "Al", "Al", "Al", "Al", "Al", "Al", "As", "As", "As", "As", "As", "As", "Ga", "Ga", "Ga", "Ga", "Ga", "Ga", "As", "As", "As", "As", "As", "As", "Al", "Al", "Al", "Al", "Al", "Al", "As", "As", "As", "As", "As", "As", "Ga", "Ga", "Ga", "Ga", "Ga", "Ga", "As", "As", "As", "As", "As", "As", "Al", "Al", "Al", "Al", "Al", "Al", "As", "As", "As", "As", "As", "As", "Ga", "Ga", "Ga", "Ga", "Ga", "Ga", "As", "As", "As", "As", "As", "As", "Al", "Al", "Al", "Al", "Al", "Al", "As", "As", "As", "As", "As", "As", "Ga", "Ga", "Ga", "Ga", "Ga", "Ga", "As", "As", "As", "As", "As", "As", "As", "As", "V", "V", "V", "V", "V", "V", "V", "V", "V", "V", "V", "V", "V", "V", "V", "V", "C", "C", "C", "C", "C", "C", "C", "C", "V", "V", "V", "V", "V", "V", "V", "V", "V", "V", "V", "V", "V", "V", "V", "V", "C", "C", "C", "C", "C", "C", "C", "C", "V", "V", "V", "V", "V", "V", "V", "V", "V", "V", "V", "V", "V", "V", "V", "V", "C", "C", "C", "C", "C", "C", "C", "C", "V", "V", "V", "V", "V", "V", "V", "V"], "cartesian_positions_angstrom": [[-7.531, 13.645, -15.596], [-4.5, 10.607, -15.59], [-0.413, 2.49, -15.544], [-6.449, 8.528, -15.578], [-1.532, 7.617, -15.54], [-9.447, 11.559, -15.564], [-3.455, 5.551, -15.531], [1.546, 4.58, -15.519], [-9.793, 9.819, -14.722], [0.217, 7.792, -14.664], [-0.216, 4.253, -14.663], [-6.262, 10.26, -14.719], [-3.297, 7.301, -14.585], [-0.71, 0.736, -14.58], [-6.806, 6.814, -14.594], [-9.25, 13.264, -14.582], [-6.041, 12.048, -13.987], [-8.03, 10.032, -13.877], [-2.007, 4.001, -13.808], [-0.018, 6.022, -13.744], [-8.938, 15.025, -13.693], [-3.121, 9.071, -13.696], [-5.07, 7.04, -13.649], [-10.988, 13.025, -13.636], [-3.764, 11.726, -13.094], [-4.556, 4.661, -13.075], [0.554, 3.372, -13.074], [-8.266, 12.388, -13.078], [-2.456, 6.442, -13.03], [-1.548, 1.608, -13.023], [-6.579, 14.507, -13.037], [-5.453, 9.604, -13.034], [-0.912, 4.833, -11.693], [-3.12, 3.189, -11.693], [-6.008, 12.059, -11.554], [-2.358, 8.323, -11.399], [2.366, 3.736, -11.393], [-6.113, 7.923, -11.35], [-9.934, 12.155, -11.334], [-5.999, 10.046, -10.023], [-6.038, 14.054, -10.008], [2.013, 5.802, -9.985], [-2.008, 6.252, -9.982], [-10.018, 14.011, -9.79], [-6.039, 6.077, -9.793], [-8.023, 10.041, -8.611], [0.002, 6.027, -8.528], [-3.967, 5.993, -8.526], [-0.046, 2.046, -8.524], [-4.07, 10.068, -8.493], [-7.972, 14.029, -8.488], [-8.041, 8.069, -7.104], [-8.011, 12.012, -7.102], [-4.016, 8.03, -7.1], [0.005, 0.009, -7.097], [0.039, 8.012, -7.08], [-0.038, 4.043, -7.079], [-6.018, 12.044, -5.671], [-10.027, 12.045, -5.684], [-1.997, 8.029, -5.689], [-6.026, 8.029, -5.685], [2.0, 4.015, -5.688], [-2.006, 4.015, -5.647], [-6.022, 10.037, -4.256], [-10.037, 10.037, -4.256], [-2.007, 6.022, -4.256], [-6.022, 6.022, -4.256], [2.007, 2.007, -4.256], [-2.007, 2.007, -4.256], [-4.015, 10.037, -2.844], [-8.029, 10.037, -2.844], [0.0, 6.022, -2.844], [-4.015, 6.022, -2.844], [-8.029, 14.051, -2.844], [0.0, 2.007, -2.844], [-8.029, 8.029, -1.422], [-8.029, 12.044, -1.422], [-4.015, 4.015, -1.422], [-4.015, 8.029, -1.422], [0.0, 0.0, -1.422], [0.0, 4.015, -1.422], [-6.022, 12.044, 0.0], [-10.037, 12.044, 0.0], [-2.007, 8.029, 0.0], [-6.022, 8.029, 0.0], [2.007, 4.015, 0.0], [-2.007, 4.015, 0.0], [-6.022, 10.037, 1.411], [-10.037, 10.037, 1.411], [-2.007, 6.022, 1.411], [-6.022, 6.022, 1.411], [2.007, 2.007, 1.411], [-2.007, 2.007, 1.411], [-4.015, 10.037, 2.822], [-8.029, 10.037, 2.822], [0.0, 6.022, 2.822], [-4.015, 6.022, 2.822], [-8.029, 14.051, 2.822], [0.0, 2.007, 2.822], [-8.029, 8.029, 4.245], [-8.029, 12.044, 4.245], [-4.015, 4.015, 4.245], [-4.015, 8.029, 4.245], [0.0, 0.0, 4.245], [0.0, 4.015, 4.245], [-6.021, 12.056, 5.68], [-10.03, 12.023, 5.631], [-2.005, 8.02, 5.665], [-6.033, 8.034, 5.675], [2.007, 4.005, 5.691], [-2.006, 4.041, 5.723], [-9.966, 13.992, 7.029], [-10.028, 10.065, 7.06], [-6.021, 10.045, 7.072], [-5.928, 6.006, 7.069], [1.984, 6.021, 7.105], [-2.14, 6.08, 7.169], [0.071, 1.817, 8.418], [-3.978, 10.012, 8.439], [-8.052, 10.101, 8.512], [-7.992, 13.969, 8.5], [-0.042, 6.0, 8.541], [-4.082, 5.847, 8.627], [0.023, 3.843, 9.646], [-4.024, 12.034, 9.748], [-4.312, 7.99, 9.765], [3.865, 3.93, 9.905], [-7.8, 12.013, 10.043], [0.147, 6.467, 10.988], [1.845, 4.344, 11.297], [-6.276, 8.22, 11.386], [-5.695, 11.821, 11.488], [-1.466, 3.838, 11.583], [-4.878, 5.131, 11.72], [-2.894, 7.325, 11.729], [-10.793, 11.061, 11.743], [-9.158, 13.273, 11.752], [-1.477, 5.817, 13.079], [-7.596, 11.741, 13.093], [-4.53, 8.812, 13.104], [-0.337, 0.595, 13.088], [1.428, 2.699, 13.122], [-6.404, 6.522, 13.135], [-3.389, 3.677, 13.128], [-9.373, 9.628, 13.149], [1.079, 5.253, 13.656], [-7.005, 9.181, 13.72], [-3.938, 6.225, 13.797], [-7.981, 14.201, 13.8], [-4.97, 11.153, 13.804], [-9.997, 12.196, 13.864], [-1.947, 8.251, 13.898], [-0.839, 3.185, 13.874], [-1.223, 1.39, 14.656], [-6.734, 10.931, 14.674], [-7.219, 7.456, 14.684], [-0.648, 4.977, 14.673], [-3.749, 7.985, 14.729], [-9.746, 13.981, 14.729], [-10.235, 10.412, 14.74], [-4.176, 4.466, 14.749], [0.534, 1.581, 15.604], [-6.554, 12.68, 15.616], [-5.487, 7.63, 15.628], [-2.422, 4.635, 15.606], [-8.477, 10.618, 15.632], [-0.502, 6.704, 15.61], [2.483, 3.678, 15.62], [-3.558, 9.725, 15.64], [-8.92, 13.209, 16.375], [0.14, 4.188, 16.337], [-2.896, 7.222, 16.369], [-5.918, 10.203, 16.359], [-10.987, 11.254, 16.381], [-1.939, 2.242, 16.332], [-4.959, 5.279, 16.374], [-7.987, 8.266, 16.356], [-9.237, 11.45, 17.288], [-0.193, 2.422, 17.256], [-3.198, 5.454, 17.257], [-6.236, 8.453, 17.281], [-8.735, 14.963, 17.28], [0.324, 5.943, 17.248], [-2.716, 8.97, 17.282], [-5.724, 11.952, 17.278], [-7.478, 11.769, 18.187], [1.557, 2.739, 18.183], [-1.435, 5.757, 18.144], [-4.472, 8.782, 18.195], [-9.429, 9.7, 18.194], [-0.375, 0.667, 18.177], [-3.388, 3.695, 18.145], [-6.407, 6.706, 18.194], [-10.056, 12.212, 18.942], [-1.011, 3.174, 18.904], [-4.022, 6.211, 18.91], [-7.047, 9.198, 18.947], [-7.989, 14.154, 18.949], [1.068, 5.12, 18.903], [-1.962, 8.147, 18.921], [-4.967, 11.142, 18.938], [-10.248, 10.46, 19.851], [-1.187, 1.417, 19.822], [-4.217, 4.452, 19.791], [-7.221, 7.443, 19.858], [-9.748, 13.975, 19.85], [-0.684, 4.925, 19.794], [-3.71, 7.968, 19.843], [-6.721, 10.952, 19.844], [-8.492, 10.647, 20.746], [0.546, 1.616, 20.78], [-2.46, 4.645, 20.664], [-5.462, 7.636, 20.768], [-6.53, 12.704, 20.743], [2.489, 3.684, 20.764], [-0.498, 6.689, 20.663], [-3.519, 9.707, 20.792]]}, "structure_relaxed_in_r2scan": {"lattice_angstrom": [[4.015, 4.015, 0.0], [-12.044, 12.044, 0.0], [6.518, -4.376, 36.979]], "species": ["V", "V", "V", "V", "V", "V", "V", "V", "C", "C", "C", "C", "C", "C", "C", "C", "V", "V", "V", "V", "V", "V", "V", "V", "V", "V", "V", "V", "V", "V", "V", "V", "As", "As", "As", "As", "As", "As", "As", "Al", "Al", "Al", "Al", "Al", "Al", "As", "As", "As", "As", "As", "As", "Ga", "Ga", "Ga", "Ga", "Ga", "Ga", "As", "As", "As", "As", "As", "As", "Al", "Al", "Al", "Al", "Al", "Al", "As", "As", "As", "As", "As", "As", "Ga", "Ga", "Ga", "Ga", "Ga", "Ga", "As", "As", "As", "As", "As", "As", "Al", "Al", "Al", "Al", "Al", "Al", "As", "As", "As", "As", "As", "As", "Ga", "Ga", "Ga", "Ga", "Ga", "Ga", "As", "As", "As", "As", "As", "As", "Al", "Al", "Al", "Al", "Al", "Al", "As", "As", "As", "As", "As", "As", "Ga", "Ga", "Ga", "Ga", "Ga", "Ga", "As", "As", "As", "As", "As", "As", "As", "As", "V", "V", "V", "V", "V", "V", "V", "V", "V", "V", "V", "V", "V", "V", "V", "V", "C", "C", "C", "C", "C", "C", "C", "C", "V", "V", "V", "V", "V", "V", "V", "V", "V", "V", "V", "V", "V", "V", "V", "V", "C", "C", "C", "C", "C", "C", "C", "C", "V", "V", "V", "V", "V", "V", "V", "V", "V", "V", "V", "V", "V", "V", "V", "V", "C", "C", "C", "C", "C", "C", "C", "C", "V", "V", "V", "V", "V", "V", "V", "V"], "cartesian_positions_angstrom": [[-7.518, 13.69, -15.571], [-4.516, 10.655, -15.568], [-0.39, 2.537, -15.55], [-6.44, 8.535, -15.54], [-1.553, 7.606, -15.522], [-9.391, 11.61, -15.509], [-3.446, 5.543, -15.516], [1.566, 4.674, -15.477], [-9.79, 9.856, -14.681], [0.198, 7.783, -14.667], [-0.21, 4.298, -14.682], [-6.271, 10.27, -14.665], [-3.311, 7.254, -14.533], [-0.694, 0.825, -14.524], [-6.852, 6.824, -14.536], [-9.215, 13.305, -14.511], [-6.05, 12.077, -13.955], [-8.032, 10.064, -13.851], [-2.006, 4.009, -13.886], [-0.009, 6.043, -13.748], [-8.915, 15.102, -13.694], [-3.154, 9.05, -13.698], [-5.098, 7.06, -13.623], [-10.964, 13.054, -13.597], [-3.834, 11.63, -12.992], [-4.683, 4.698, -13.129], [0.626, 3.327, -13.161], [-8.212, 12.504, -12.971], [-2.496, 6.324, -12.958], [-1.541, 1.72, -12.936], [-6.639, 14.603, -13.058], [-5.429, 9.54, -13.029], [-0.832, 4.677, -11.7], [-3.154, 3.417, -11.686], [-6.005, 12.037, -11.489], [-2.47, 8.313, -11.41], [2.456, 3.72, -11.412], [-6.117, 7.94, -11.283], [-9.924, 12.114, -11.259], [-5.994, 10.036, -9.967], [-6.047, 14.027, -9.955], [2.018, 5.852, -10.054], [-2.025, 6.204, -10.048], [-10.029, 14.024, -9.789], [-6.032, 6.045, -9.797], [-8.025, 10.032, -8.554], [-0.001, 6.024, -8.576], [-3.957, 5.994, -8.524], [-0.063, 2.032, -8.526], [-4.048, 10.056, -8.455], [-7.997, 14.028, -8.45], [-8.035, 8.054, -7.076], [-8.021, 12.012, -7.076], [-4.007, 8.018, -7.085], [-0.008, 0.01, -7.083], [0.042, 8.002, -7.1], [-0.043, 4.042, -7.103], [-6.021, 12.043, -5.655], [-10.039, 12.045, -5.669], [-1.985, 8.025, -5.685], [-6.018, 8.027, -5.669], [1.983, 4.019, -5.686], [-2.007, 4.015, -5.652], [-6.022, 10.037, -4.256], [-10.037, 10.037, -4.256], [-2.007, 6.022, -4.256], [-6.022, 6.022, -4.256], [2.007, 2.007, -4.256], [-2.007, 2.007, -4.256], [-4.015, 10.037, -2.844], [-8.029, 10.037, -2.844], [0.0, 6.022, -2.844], [-4.015, 6.022, -2.844], [-8.029, 14.051, -2.844], [0.0, 2.007, -2.844], [-8.029, 8.029, -1.422], [-8.029, 12.044, -1.422], [-4.015, 4.015, -1.422], [-4.015, 8.029, -1.422], [0.0, 0.0, -1.422], [0.0, 4.015, -1.422], [-6.022, 12.044, 0.0], [-10.037, 12.044, 0.0], [-2.007, 8.029, 0.0], [-6.022, 8.029, 0.0], [2.007, 4.015, 0.0], [-2.007, 4.015, 0.0], [-6.022, 10.037, 1.411], [-10.037, 10.037, 1.411], [-2.007, 6.022, 1.411], [-6.022, 6.022, 1.411], [2.007, 2.007, 1.411], [-2.007, 2.007, 1.411], [-4.015, 10.037, 2.822], [-8.029, 10.037, 2.822], [0.0, 6.022, 2.822], [-4.015, 6.022, 2.822], [-8.029, 14.051, 2.822], [0.0, 2.007, 2.822], [-8.029, 8.029, 4.245], [-8.029, 12.044, 4.245], [-4.015, 4.015, 4.245], [-4.015, 8.029, 4.245], [0.0, 0.0, 4.245], [0.0, 4.015, 4.245], [-6.024, 12.06, 5.66], [-10.032, 12.02, 5.622], [-1.998, 8.019, 5.662], [-6.032, 8.022, 5.658], [2.012, 4.002, 5.681], [-2.001, 4.049, 5.718], [-9.951, 13.987, 7.032], [-10.052, 10.057, 7.064], [-6.032, 10.042, 7.041], [-5.91, 6.008, 7.073], [1.987, 6.017, 7.099], [-2.112, 6.082, 7.187], [0.08, 1.792, 8.396], [-3.989, 10.02, 8.384], [-8.058, 10.11, 8.477], [-7.995, 13.913, 8.533], [-0.009, 6.022, 8.561], [-4.061, 5.87, 8.637], [0.075, 3.823, 9.614], [-4.06, 12.042, 9.69], [-4.328, 8.03, 9.752], [3.927, 3.9, 9.912], [-7.826, 11.941, 10.134], [0.306, 6.472, 11.002], [1.903, 4.403, 11.249], [-6.296, 8.173, 11.306], [-5.589, 11.647, 11.544], [-1.424, 3.939, 11.531], [-4.806, 5.113, 11.688], [-2.827, 7.622, 11.72], [-10.666, 10.964, 11.723], [-9.429, 13.29, 11.717], [-1.435, 5.937, 13.032], [-7.702, 11.757, 12.956], [-4.607, 8.906, 13.097], [-0.236, 0.657, 13.005], [1.343, 2.805, 13.128], [-6.485, 6.46, 13.05], [-3.278, 3.764, 13.14], [-9.354, 9.562, 13.209], [1.108, 5.3, 13.608], [-7.054, 9.173, 13.658], [-3.926, 6.279, 13.755], [-8.022, 14.197, 13.786], [-5.047, 11.149, 13.846], [-10.026, 12.199, 13.914], [-1.934, 8.322, 13.982], [-0.844, 3.248, 13.869], [-1.192, 1.416, 14.582], [-6.845, 10.929, 14.604], [-7.239, 7.44, 14.614], [-0.628, 5.067, 14.619], [-3.771, 8.011, 14.698], [-9.768, 14.014, 14.692], [-10.301, 10.415, 14.731], [-4.138, 4.547, 14.734], [0.518, 1.596, 15.588], [-6.658, 12.666, 15.558], [-5.52, 7.625, 15.571], [-2.399, 4.672, 15.6], [-8.544, 10.607, 15.605], [-0.523, 6.77, 15.576], [2.462, 3.711, 15.582], [-3.591, 9.741, 15.627], [-8.981, 13.204, 16.352], [0.119, 4.214, 16.303], [-2.923, 7.23, 16.346], [-5.991, 10.19, 16.313], [-11.059, 11.248, 16.364], [-1.972, 2.258, 16.275], [-4.985, 5.312, 16.366], [-8.043, 8.253, 16.311], [-9.304, 11.443, 17.258], [-0.241, 2.434, 17.217], [-3.221, 5.465, 17.245], [-6.281, 8.437, 17.234], [-8.805, 14.965, 17.256], [0.294, 5.963, 17.212], [-2.752, 8.97, 17.265], [-5.788, 11.945, 17.214], [-7.532, 11.783, 18.134], [1.504, 2.757, 18.164], [-1.461, 5.789, 18.118], [-4.513, 8.79, 18.167], [-9.472, 9.689, 18.145], [-0.419, 0.679, 18.142], [-3.399, 3.707, 18.13], [-6.433, 6.709, 18.173], [-10.119, 12.221, 18.903], [-1.05, 3.193, 18.872], [-4.041, 6.238, 18.899], [-7.086, 9.208, 18.894], [-8.038, 14.145, 18.909], [1.039, 5.135, 18.869], [-1.98, 8.152, 18.905], [-4.994, 11.151, 18.885], [-10.289, 10.475, 19.792], [-1.213, 1.437, 19.798], [-4.229, 4.474, 19.766], [-7.248, 7.477, 19.835], [-9.793, 13.985, 19.823], [-0.704, 4.95, 19.762], [-3.724, 8.0, 19.835], [-6.75, 10.974, 19.777], [-8.526, 10.646, 20.68], [0.507, 1.606, 20.778], [-2.474, 4.657, 20.646], [-5.486, 7.682, 20.742], [-6.576, 12.727, 20.677], [2.439, 3.689, 20.741], [-0.534, 6.708, 20.645], [-3.536, 9.744, 20.774]]}}], "notes_on_the_results": {"notes": ["in cells 1 and 2 the two interfaces together are rich in the semiconductor's anions, as the search could choose among a face's endings and add atoms; a real contact with fewer to draw on could have another barrier", "the chemical potentials given are in the middle of the range that the two crystals allow; the search could add or remove atoms at those, as if from a reservoir, and the interface energy includes what that gained; had the two crystals been their only source, with pure elements left over, the same cells would give about 2.5 J/m², or less if those elements reacted in turn"]}, "run_times": ["structure search with the learned potential PET-MAD, 2 runs (217 to 279 atoms): 1,145 to 1,322 s each on 16 vCPUs (AMD EPYC).", "r²SCAN relaxation in our DFT code (279 atoms): 748 s on 60 vCPUs (AMD EPYC).", "r²SCAN single point in our DFT code (279 atoms): 611 s on 60 vCPUs (AMD EPYC).", "r²SCAN relaxation in our DFT code (217 atoms): 685 s on 16 vCPUs (AMD EPYC).", "r²SCAN single point in our DFT code (217 atoms): 317 s on 60 vCPUs (AMD EPYC)."]}